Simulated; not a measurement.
{"material": "amorphous B₀.₉Zn₀.₁O₁.₄₅ on Si", "family": "amorphous insulators on silicon, germanium and other cubic channels", "design": {"channel": "Si", "host": "B", "guest": "Zn", "share": 0.1, "nitrogen": 0}, "what": "one periodic stack of amorphous B₀.₉Zn₀.₁O₁.₄₅ and Si(001), with two interfaces", "formula": "Zn6B54O103Si88", "method": "A stack is periodic, with two abrupt interfaces on Si(001), and has no native oxide, interlayer, hydrogen or fixed charge. The insulator has just enough extra anions to take the electrons of the faces' cut bonds. The insulator was melted and quenched between the faces by the learned potential PET-MAD, with every mass set to 25 u, under restraints that keep the channel whole, its back bonds free of anions, the anions apart and the film unpolarised. Then r²SCAN relaxed it for up to about eight steps at one k-point, with the channel's inner planes held, and lined up the two sides by the potentials at their atoms. The insulator's edges are medians over 6 cells of the glass alone, which PET-MAD quenched and r²SCAN relaxed. They are from PBE0 with 1/ε∞ of exact exchange, in one snapshot of PET-MAD's zero-point and 300 K vibrations. The channel's edges are HSE06's at r²SCAN's lattice, with the valence edge raised as spin–orbit coupling raises r²SCAN's. The code is our DFT code, but for the channel's lattice and spin–orbit shift and the glass's ε∞, which are VASP's.", "check_against_measurements": {"summary": "This method failed its check, against internal photoemission from one group on 12 channels and photoemission from seven groups on silicon. Between channels, a change in the insulator's conduction edge over the channel's valence edge was 0.68 eV off (root mean square), where 0.5 was allowed and predicting no change gives 0.70. A change of insulator was 0.69 eV off for electrons, against 0.64, and 0.87 for holes, against 0.92. Without silica, both were about twice as far off as predicting no change. Against internal photoemission, the conduction edges of insulators other than silica lay 0.5 eV too low on silicon, on average, and 0.5 eV too high on germanium. Barriers for holes were 0.7 eV too high on average, and Al₂O₃'s and HfO₂'s on silicon 0.9 to 2.3 eV too high. Nine of the alloy channels weren't compared, SiGe among them. The channel's gap, which the barrier for electrons subtracts, is unchecked, as are the density, the permittivity and the bonds.", "properties": {}}, "caveats": ["The potential feels no long-range field, and it sets where the ions near the interface end up, and so the interface's dipole. Melting eight pairs again in r²SCAN moved their mean barriers by up to 0.7 eV, and the standard errors leave that out.", "A stack has a gap if r²SCAN gives it over 0.3 eV at its one k-point. The others are averaged in, and the mean is unsound if they are the majority.", "By our own rule, a cell is partly crystallised if its cations' strongest Bragg peak is over half a perfect crystal's. Glassy ones have 0.15 to 0.4 of it, and some lie between.", "The hybrid's gaps of these glasses can miss those of real films by about 2 eV either way. Silica's is 9.9 eV against a measured 8.9 (Afanas'ev and Stesmans, 2000)."], "this_stack": {"electron_barrier_ev": 3.291, "hole_barrier_ev": 4.905, "r2scan_gap_at_one_k_point_ev": 1.247}, "mean_of_all_stacks": {"electron_barrier_ev": 3.129, "hole_barrier_ev": 5.066, "percent_with_a_gap": 90.0}, "partly_crystallised": false, "strongest_bragg_peak_of_the_cations": 0.157, "mean_atom_of_the_channel_faces": {"bonds_to_insulator_anions": 2.0, "bonds_to_insulator_cations": 0.0, "bonds_along_the_face": 0.0, "share_with_under_four_bonds": 0.062}, "largest_force_left_ev_angstrom": 0.076, "quench_ps": 13.8, "structure_from_learned_potential": {"lattice_angstrom": [[10.88, 0.0, 0.0], [0.0, 10.88, 0.0], [0.0, 0.0, 36.013]], "sites_fractional": [["Si", 0.9527, 0.9573, 0.3759], ["Si", 0.243, 0.2528, 0.3778], ["Si", 0.0143, 0.534, 0.3775], ["Si", 0.2307, 0.7282, 0.3767], ["Si", 0.5134, 0.0173, 0.3747], ["Si", 0.7281, 0.2122, 0.3749], ["Si", 0.5394, 0.5373, 0.3782], ["Si", 0.7458, 0.7503, 0.3689], ["Si", 0.1147, 0.3772, 0.3419], ["Si", 0.3695, 0.1291, 0.34], ["Si", 0.1188, 0.8714, 0.3413], ["Si", 0.3776, 0.6213, 0.341], ["Si", 0.6292, 0.3758, 0.3423], ["Si", 0.8682, 0.111, 0.337], ["Si", 0.6165, 0.8773, 0.3361], ["Si", 0.8777, 0.6263, 0.3358], ["Si", 0.9959, 0.248, 0.3031], ["Si", 0.2464, 0.9986, 0.3034], ["Si", 0.0024, 0.7521, 0.3003], ["Si", 0.2485, 0.4962, 0.3034], ["Si", 0.4997, 0.2536, 0.3032], ["Si", 0.7449, 0.9953, 0.299], ["Si", 0.4933, 0.7471, 0.3012], ["Si", 0.7505, 0.4954, 0.3018], ["Si", 0.125, 0.125, 0.2643], ["Si", 0.375, 0.375, 0.2643], ["Si", 0.125, 0.625, 0.2643], ["Si", 0.375, 0.875, 0.2643], ["Si", 0.625, 0.125, 0.2643], ["Si", 0.875, 0.375, 0.2643], ["Si", 0.625, 0.625, 0.2643], ["Si", 0.875, 0.875, 0.2643], ["Si", 0.0, 0.0, 0.2266], ["Si", 0.25, 0.25, 0.2266], ["Si", 0.0, 0.5, 0.2266], ["Si", 0.25, 0.75, 0.2266], ["Si", 0.5, 0.0, 0.2266], ["Si", 0.75, 0.25, 0.2266], ["Si", 0.5, 0.5, 0.2266], ["Si", 0.75, 0.75, 0.2266], ["Si", 0.125, 0.375, 0.1888], ["Si", 0.375, 0.125, 0.1888], ["Si", 0.125, 0.875, 0.1888], ["Si", 0.375, 0.625, 0.1888], ["Si", 0.625, 0.375, 0.1888], ["Si", 0.875, 0.125, 0.1888], ["Si", 0.625, 0.875, 0.1888], ["Si", 0.875, 0.625, 0.1888], ["Si", 0.0, 0.25, 0.151], ["Si", 0.25, 0.0, 0.151], ["Si", 0.0, 0.75, 0.151], ["Si", 0.25, 0.5, 0.151], ["Si", 0.5, 0.25, 0.151], ["Si", 0.75, 0.0, 0.151], ["Si", 0.5, 0.75, 0.151], ["Si", 0.75, 0.5, 0.151], ["Si", 0.125, 0.125, 0.1133], ["Si", 0.375, 0.375, 0.1133], ["Si", 0.125, 0.625, 0.1133], ["Si", 0.375, 0.875, 0.1133], ["Si", 0.625, 0.125, 0.1133], ["Si", 0.875, 0.375, 0.1133], ["Si", 0.625, 0.625, 0.1133], ["Si", 0.875, 0.875, 0.1133], ["Si", 0.9993, 0.9999, 0.0746], ["Si", 0.2523, 0.2508, 0.0729], ["Si", 0.0028, 0.4981, 0.0755], ["Si", 0.2528, 0.7468, 0.0762], ["Si", 0.4966, 0.0026, 0.0744], ["Si", 0.7561, 0.2489, 0.0752], ["Si", 0.5044, 0.4961, 0.0747], ["Si", 0.7504, 0.7503, 0.0743], ["Si", 0.1296, 0.3809, 0.0355], ["Si", 0.376, 0.1269, 0.0327], ["Si", 0.1212, 0.866, 0.039], ["Si", 0.3781, 0.6221, 0.0379], ["Si", 0.6117, 0.3524, 0.0373], ["Si", 0.8828, 0.1288, 0.0351], ["Si", 0.6252, 0.8783, 0.0373], ["Si", 0.8779, 0.6229, 0.0368], ["Si", 0.991, 0.276, 0.9964], ["Si", 0.2592, 0.9706, 0.0008], ["Si", 0.0274, 0.7208, 0.9988], ["Si", 0.2399, 0.5226, 0.9975], ["Si", 0.508, 0.1984, 0.9826], ["Si", 0.734, 0.0207, 0.0007], ["Si", 0.4796, 0.7685, 0.0014], ["Si", 0.7785, 0.4503, 0.014], ["O", 0.0958, 0.5293, 0.5325], ["O", 0.3125, 0.4673, 0.962], ["Zn", 0.3293, 0.6687, 0.5152], ["B", 0.3292, 0.6247, 0.6434], ["B", 0.6746, 0.1808, 0.6413], ["B", 0.5216, 0.0366, 0.7494], ["O", 0.1719, 0.3327, 0.5444], ["O", 0.599, 0.9777, 0.7754], ["O", 0.6165, 0.119, 0.3885], ["O", 0.8636, 0.2432, 0.7618], ["B", 0.5537, 0.8173, 0.4771], ["B", 0.7978, 0.1583, 0.78], ["O", 0.4233, 0.0753, 0.5585], ["B", 0.397, 0.8494, 0.4277], ["O", 0.9973, 0.2167, 0.4439], ["O", 0.3829, 0.349, 0.6086], ["B", 0.93, 0.1384, 0.8756], ["O", 0.9991, 0.2956, 0.6643], ["O", 0.8099, 0.0361, 0.7741], ["Zn", 0.5459, 0.2882, 0.7887], ["B", 0.1856, 0.0948, 0.5376], ["O", 0.9648, 0.6826, 0.5098], ["O", 0.2957, 0.5432, 0.6153], ["B", 0.2166, 0.895, 0.9275], ["B", 0.2836, 0.4116, 0.6204], ["B", 0.6903, 0.9654, 0.6232], ["O", 0.2604, 0.2485, 0.7516], ["O", 0.0705, 0.1457, 0.5358], ["B", 0.1166, 0.3294, 0.6632], ["O", 0.1923, 0.2137, 0.9047], ["O", 0.8277, 0.5513, 0.6453], ["O", 0.7465, 0.476, 0.4498], ["B", 0.5193, 0.1498, 0.694], ["O", 0.5704, 0.8406, 0.5135], ["B", 0.3911, 0.9162, 0.7032], ["O", 0.9005, 0.4709, 0.5914], ["B", 0.0224, 0.9551, 0.8952], ["O", 0.2045, 0.9754, 0.9578], ["O", 0.7068, 0.2017, 0.8063], ["O", 0.311, 0.8109, 0.9259], ["O", 0.2137, 0.0192, 0.5666], ["O", 0.9707, 0.7886, 0.9621], ["O", 0.1306, 0.895, 0.9001], ["B", 0.393, 0.1351, 0.5262], ["B", 0.7462, 0.6099, 0.6697], ["O", 0.6432, 0.6457, 0.3857], ["O", 0.1647, 0.161, 0.4049], ["O", 0.1905, 0.3237, 0.6942], ["O", 0.5605, 0.1863, 0.6587], ["B", 0.4312, 0.8254, 0.9364], ["B", 0.0792, 0.225, 0.9208], ["B", 0.0545, 0.1339, 0.4213], ["O", 0.7509, 0.8234, 0.7702], ["O", 0.8743, 0.4368, 0.7323], ["O", 0.6428, 0.1269, 0.9831], ["B", 0.7069, 0.179, 0.8447], ["B", 0.9335, 0.3367, 0.7472], ["O", 0.8454, 0.8556, 0.3864], ["O", 0.4732, 0.4503, 0.9164], ["B", 0.4144, 0.384, 0.4249], ["O", 0.0052, 0.0394, 0.8673], ["O", 0.4943, 0.7373, 0.9567], ["O", 0.1149, 0.7196, 0.7699], ["O", 0.3141, 0.4939, 0.5345], ["O", 0.7726, 0.8751, 0.613], ["O", 0.3811, 0.2528, 0.8746], ["B", 0.2274, 0.6616, 0.7693], ["B", 0.7242, 0.3711, 0.4698], ["O", 0.9221, 0.9422, 0.918], ["B", 0.2816, 0.7105, 0.7034], ["O", 0.8265, 0.6694, 0.4378], ["O", 0.5682, 0.9482, 0.6178], ["O", 0.9317, 0.4934, 0.4138], ["O", 0.2559, 0.6355, 0.6731], ["Zn", 0.3874, 0.4643, 0.8717], ["O", 0.2754, 0.1272, 0.5122], ["O", 0.4927, 0.9325, 0.9283], ["B", 0.4564, 0.9577, 0.6346], ["O", 0.1723, 0.3679, 0.6305], ["O", 0.4397, 0.6862, 0.6402], ["B", 0.0473, 0.7174, 0.8024], ["B", 0.8309, 0.554, 0.7353], ["O", 0.4919, 0.4815, 0.4184], ["B", 0.5463, 0.4295, 0.7178], ["O", 0.3435, 0.0524, 0.8955], ["B", 0.0846, 0.6421, 0.5142], ["O", 0.2415, 0.5373, 0.862], ["O", 0.4911, 0.3441, 0.9735], ["O", 0.6414, 0.7686, 0.5715], ["O", 0.9981, 0.0235, 0.4144], ["B", 0.3329, 0.0192, 0.5795], ["O", 0.3011, 0.831, 0.6967], ["O", 0.8155, 0.1502, 0.8606], ["O", 0.8171, 0.2865, 0.4742], ["O", 0.9504, 0.3219, 0.5468], ["O", 0.4558, 0.9441, 0.4102], ["Zn", 0.4339, 0.517, 0.575], ["O", 0.0577, 0.3246, 0.7477], ["O", 0.5217, 0.4542, 0.6845], ["B", 0.502, 0.2896, 0.4831], ["B", 0.8439, 0.7448, 0.7789], ["O", 0.0656, 0.2396, 0.9586], ["O", 0.2736, 0.6054, 0.8], ["O", 0.8059, 0.9313, 0.9716], ["O", 0.592, 0.0907, 0.7183], ["B", 0.3036, 0.1732, 0.8925], ["O", 0.3746, 0.876, 0.9985], ["O", 0.61, 0.3531, 0.4832], ["O", 0.8267, 0.6779, 0.5893], ["B", 0.9003, 0.8863, 0.9511], ["O", 0.7535, 0.6746, 0.5003], ["B", 0.3689, 0.1982, 0.7405], ["O", 0.3538, 0.9661, 0.6128], ["Zn", 0.5354, 0.3678, 0.6366], ["O", 0.6504, 0.7882, 0.4538], ["B", 0.7441, 0.7755, 0.5921], ["O", 0.1322, 0.6228, 0.9843], ["O", 0.1257, 0.6279, 0.3901], ["O", 0.5763, 0.4051, 0.7505], ["O", 0.7104, 0.2926, 0.6284], ["O", 0.6484, 0.6737, 0.6556], ["O", 0.2998, 0.7887, 0.4126], ["O", 0.4504, 0.1506, 0.767], ["O", 0.4158, 0.313, 0.456], ["O", 0.9731, 0.2255, 0.8998], ["O", 0.4363, 0.8148, 0.4625], ["O", 0.5965, 0.1824, 0.8637], ["B", 0.0629, 0.2689, 0.5424], ["B", 0.1971, 0.4536, 0.5375], ["B", 0.745, 0.7134, 0.4647], ["B", 0.8583, 0.6206, 0.5147], ["O", 0.4223, 0.9561, 0.737], ["B", 0.7186, 0.9455, 0.7738], ["O", 0.568, 0.5338, 0.6104], ["O", 0.4061, 0.1984, 0.7039], ["O", 0.4739, 0.6709, 0.5426], ["B", 0.9096, 0.4372, 0.5539], ["B", 0.8757, 0.2476, 0.4432], ["O", 0.4491, 0.964, 0.6721], ["Zn", 0.8743, 0.3416, 0.6349], ["B", 0.1667, 0.2992, 0.7304], ["B", 0.4265, 0.4228, 0.9489], ["O", 0.8461, 0.5043, 0.5282], ["O", 0.5071, 0.361, 0.8358], ["B", 0.8379, 0.5439, 0.4342], ["O", 0.3314, 0.3551, 0.3977], ["O", 0.4448, 0.1394, 0.9452], ["O", 0.2908, 0.6542, 0.7368], ["O", 0.8495, 0.6243, 0.7658], ["B", 0.4311, 0.0405, 0.9228], ["O", 0.8743, 0.3729, 0.9875], ["O", 0.483, 0.2021, 0.5092], ["O", 0.7384, 0.0756, 0.6344], ["O", 0.7639, 0.6039, 0.7064], ["B", 0.4984, 0.2624, 0.8584], ["B", 0.8471, 0.5736, 0.6082], ["O", 0.1757, 0.7081, 0.4999], ["B", 0.2041, 0.599, 0.8327], ["O", 0.9357, 0.7767, 0.8027], ["B", 0.5629, 0.7583, 0.5427], ["B", 0.5519, 0.6283, 0.6349], ["O", 0.811, 0.2475, 0.4104], ["O", 0.0908, 0.6596, 0.833]]}, "structure_after_r2scan": {"lattice_angstrom": [[10.88, 0.0, 0.0], [0.0, 10.88, 0.0], [0.0, 0.0, 36.013]], "sites_fractional": [["Si", 0.9531, 0.9577, 0.3762], ["Si", 0.252, 0.2495, 0.3793], ["Si", 0.0191, 0.5371, 0.3789], ["Si", 0.2346, 0.7293, 0.3781], ["Si", 0.5162, 0.0176, 0.3742], ["Si", 0.7268, 0.2142, 0.3758], ["Si", 0.5462, 0.5357, 0.3789], ["Si", 0.7478, 0.7508, 0.3687], ["Si", 0.1202, 0.3772, 0.3445], ["Si", 0.3729, 0.1291, 0.3396], ["Si", 0.1212, 0.872, 0.3425], ["Si", 0.3811, 0.6218, 0.3425], ["Si", 0.6316, 0.376, 0.3421], ["Si", 0.8699, 0.1141, 0.3384], ["Si", 0.6175, 0.8769, 0.336], ["Si", 0.8817, 0.626, 0.3365], ["Si", 0.9991, 0.25, 0.3039], ["Si", 0.2471, 0.9989, 0.3034], ["Si", 0.0046, 0.7532, 0.3007], ["Si", 0.2503, 0.4972, 0.3042], ["Si", 0.5015, 0.2545, 0.3027], ["Si", 0.7468, 0.9975, 0.2996], ["Si", 0.4937, 0.7471, 0.3013], ["Si", 0.7527, 0.4969, 0.3018], ["Si", 0.125, 0.125, 0.2643], ["Si", 0.375, 0.375, 0.2643], ["Si", 0.125, 0.625, 0.2643], ["Si", 0.375, 0.875, 0.2643], ["Si", 0.625, 0.125, 0.2643], ["Si", 0.875, 0.375, 0.2643], ["Si", 0.625, 0.625, 0.2643], ["Si", 0.875, 0.875, 0.2643], ["Si", 0.0, 0.0, 0.2266], ["Si", 0.25, 0.25, 0.2266], ["Si", 0.0, 0.5, 0.2266], ["Si", 0.25, 0.75, 0.2266], ["Si", 0.5, 0.0, 0.2266], ["Si", 0.75, 0.25, 0.2266], ["Si", 0.5, 0.5, 0.2266], ["Si", 0.75, 0.75, 0.2266], ["Si", 0.125, 0.375, 0.1888], ["Si", 0.375, 0.125, 0.1888], ["Si", 0.125, 0.875, 0.1888], ["Si", 0.375, 0.625, 0.1888], ["Si", 0.625, 0.375, 0.1888], ["Si", 0.875, 0.125, 0.1888], ["Si", 0.625, 0.875, 0.1888], ["Si", 0.875, 0.625, 0.1888], ["Si", 0.0, 0.25, 0.151], ["Si", 0.25, 0.0, 0.151], ["Si", 0.0, 0.75, 0.151], ["Si", 0.25, 0.5, 0.151], ["Si", 0.5, 0.25, 0.151], ["Si", 0.75, 0.0, 0.151], ["Si", 0.5, 0.75, 0.151], ["Si", 0.75, 0.5, 0.151], ["Si", 0.125, 0.125, 0.1133], ["Si", 0.375, 0.375, 0.1133], ["Si", 0.125, 0.625, 0.1133], ["Si", 0.375, 0.875, 0.1133], ["Si", 0.625, 0.125, 0.1133], ["Si", 0.875, 0.375, 0.1133], ["Si", 0.625, 0.625, 0.1133], ["Si", 0.875, 0.875, 0.1133], ["Si", 0.9974, 0.0003, 0.0754], ["Si", 0.2513, 0.2514, 0.0739], ["Si", 0.0003, 0.4991, 0.0761], ["Si", 0.2523, 0.7471, 0.0766], ["Si", 0.4936, 0.0032, 0.0749], ["Si", 0.7559, 0.2492, 0.0757], ["Si", 0.504, 0.496, 0.0754], ["Si", 0.7484, 0.7517, 0.0749], ["Si", 0.125, 0.3783, 0.0371], ["Si", 0.37, 0.1265, 0.0338], ["Si", 0.1165, 0.865, 0.0404], ["Si", 0.3756, 0.6193, 0.0384], ["Si", 0.6073, 0.3495, 0.0385], ["Si", 0.8782, 0.1257, 0.036], ["Si", 0.6193, 0.8761, 0.0382], ["Si", 0.8727, 0.6232, 0.0376], ["Si", 0.9855, 0.2735, 0.9988], ["Si", 0.2522, 0.9713, 0.0029], ["Si", 0.0223, 0.7213, 0.001], ["Si", 0.2316, 0.5212, 0.0001], ["Si", 0.5009, 0.1991, 0.9853], ["Si", 0.726, 0.0194, 0.0027], ["Si", 0.4717, 0.7695, 0.002], ["Si", 0.775, 0.4474, 0.0164], ["O", 0.1209, 0.6119, 0.5365], ["O", 0.2984, 0.4632, 0.964], ["Zn", 0.356, 0.7505, 0.5131], ["B", 0.3414, 0.6962, 0.6464], ["B", 0.6816, 0.2464, 0.6468], ["B", 0.5347, 0.1093, 0.7565], ["O", 0.2, 0.416, 0.5483], ["O", 0.619, 0.0588, 0.7825], ["O", 0.618, 0.1179, 0.3897], ["O", 0.8509, 0.3484, 0.7693], ["B", 0.5704, 0.8486, 0.4736], ["B", 0.8004, 0.2495, 0.7859], ["O", 0.4459, 0.1151, 0.5697], ["B", 0.4001, 0.8517, 0.428], ["O", 0.0011, 0.2302, 0.4356], ["O", 0.3874, 0.4131, 0.6187], ["B", 0.9102, 0.1463, 0.8777], ["O", 0.0035, 0.3727, 0.669], ["O", 0.8249, 0.1307, 0.7773], ["Zn", 0.5482, 0.3631, 0.7948], ["B", 0.2099, 0.1658, 0.5514], ["O", 0.9848, 0.7636, 0.5161], ["O", 0.3111, 0.6161, 0.6179], ["B", 0.2062, 0.9035, 0.929], ["B", 0.2921, 0.4848, 0.6261], ["B", 0.7067, 0.0299, 0.6284], ["O", 0.2645, 0.3118, 0.7561], ["O", 0.0993, 0.2244, 0.5493], ["B", 0.1211, 0.4077, 0.6686], ["O", 0.1765, 0.2134, 0.9053], ["O", 0.8379, 0.6275, 0.6486], ["O", 0.76, 0.5075, 0.4567], ["B", 0.5276, 0.217, 0.6998], ["O", 0.595, 0.9001, 0.5069], ["B", 0.4149, 0.9702, 0.7131], ["O", 0.9084, 0.5426, 0.5954], ["B", 0.0089, 0.9646, 0.8976], ["O", 0.1964, 0.9796, 0.9601], ["O", 0.7093, 0.2779, 0.8134], ["O", 0.2991, 0.8181, 0.9267], ["O", 0.2318, 0.0903, 0.581], ["O", 0.968, 0.7901, 0.964], ["O", 0.1207, 0.911, 0.9014], ["B", 0.4201, 0.1762, 0.537], ["B", 0.7593, 0.6862, 0.6735], ["O", 0.6497, 0.6448, 0.3877], ["O", 0.1732, 0.1499, 0.4043], ["O", 0.1938, 0.3984, 0.6999], ["O", 0.5678, 0.249, 0.6644], ["B", 0.4198, 0.831, 0.937], ["B", 0.0654, 0.2259, 0.9224], ["B", 0.0572, 0.1344, 0.4183], ["O", 0.7792, 0.9143, 0.7744], ["O", 0.905, 0.5267, 0.7367], ["O", 0.635, 0.1238, 0.9841], ["B", 0.6948, 0.2174, 0.848], ["B", 0.9408, 0.4174, 0.7523], ["O", 0.8435, 0.8587, 0.3865], ["O", 0.4573, 0.4488, 0.9184], ["B", 0.4347, 0.3724, 0.4275], ["O", 0.9803, 0.0445, 0.8693], ["O", 0.4823, 0.7408, 0.957], ["O", 0.1488, 0.7884, 0.7727], ["O", 0.3396, 0.5785, 0.5361], ["O", 0.7917, 0.9446, 0.6167], ["O", 0.3612, 0.2638, 0.8747], ["B", 0.2487, 0.7104, 0.7728], ["B", 0.7484, 0.3944, 0.4725], ["O", 0.9147, 0.9508, 0.9225], ["B", 0.302, 0.7639, 0.7092], ["O", 0.8444, 0.6915, 0.4387], ["O", 0.5864, 0.0007, 0.626], ["O", 0.9361, 0.5044, 0.4164], ["O", 0.2697, 0.7027, 0.6767], ["Zn", 0.367, 0.4948, 0.8772], ["O", 0.3003, 0.1891, 0.5257], ["O", 0.4816, 0.938, 0.9296], ["B", 0.4779, 0.0055, 0.6447], ["O", 0.1765, 0.4546, 0.637], ["O", 0.4511, 0.7591, 0.6441], ["B", 0.0752, 0.7935, 0.8039], ["B", 0.8563, 0.642, 0.7385], ["O", 0.5045, 0.4741, 0.4192], ["B", 0.5536, 0.5016, 0.7228], ["O", 0.3352, 0.0614, 0.8967], ["B", 0.1066, 0.7285, 0.5203], ["O", 0.2334, 0.5854, 0.8656], ["O", 0.4796, 0.3453, 0.9758], ["O", 0.6735, 0.8683, 0.5668], ["O", 0.9977, 0.0236, 0.4151], ["B", 0.3514, 0.0733, 0.592], ["O", 0.3229, 0.8855, 0.7084], ["O", 0.7958, 0.1642, 0.8627], ["O", 0.8481, 0.3166, 0.4736], ["O", 0.9791, 0.3997, 0.5525], ["O", 0.456, 0.946, 0.4102], ["Zn", 0.4491, 0.6121, 0.5773], ["O", 0.0596, 0.3781, 0.7532], ["O", 0.5412, 0.5231, 0.6888], ["B", 0.5345, 0.2995, 0.4878], ["B", 0.8753, 0.837, 0.7809], ["O", 0.057, 0.2372, 0.9603], ["O", 0.2804, 0.6457, 0.8036], ["O", 0.7973, 0.9235, 0.9751], ["O", 0.6018, 0.164, 0.7248], ["B", 0.2899, 0.1796, 0.8928], ["O", 0.3682, 0.8778, 0.0002], ["O", 0.6399, 0.3656, 0.4882], ["O", 0.8322, 0.747, 0.5911], ["B", 0.8948, 0.8871, 0.9543], ["O", 0.7787, 0.7374, 0.5001], ["B", 0.3743, 0.2624, 0.7456], ["O", 0.3704, 0.0187, 0.6254], ["Zn", 0.5452, 0.4384, 0.6401], ["O", 0.6609, 0.809, 0.45], ["B", 0.7629, 0.8541, 0.5922], ["O", 0.1268, 0.623, 0.9869], ["O", 0.1297, 0.6306, 0.3927], ["O", 0.5713, 0.4799, 0.7565], ["O", 0.7165, 0.3602, 0.6347], ["O", 0.6571, 0.7451, 0.6608], ["O", 0.3043, 0.7843, 0.4157], ["O", 0.4569, 0.2205, 0.7725], ["O", 0.4518, 0.3043, 0.4591], ["O", 0.9569, 0.2301, 0.9024], ["O", 0.4475, 0.825, 0.4638], ["O", 0.5808, 0.213, 0.8643], ["B", 0.0929, 0.3491, 0.5495], ["B", 0.2224, 0.5372, 0.5402], ["B", 0.7628, 0.7474, 0.463], ["B", 0.8831, 0.6927, 0.5169], ["O", 0.4408, 0.0206, 0.746], ["B", 0.7403, 0.0339, 0.7783], ["O", 0.5789, 0.6075, 0.6141], ["O", 0.4106, 0.2575, 0.7088], ["O", 0.4924, 0.7633, 0.5471], ["B", 0.9296, 0.5115, 0.558], ["B", 0.8823, 0.2664, 0.4406], ["O", 0.4808, 0.005, 0.6822], ["Zn", 0.8806, 0.4147, 0.6381], ["B", 0.1701, 0.364, 0.7355], ["B", 0.4127, 0.4199, 0.9513], ["O", 0.8742, 0.5767, 0.5309], ["O", 0.4845, 0.3976, 0.8424], ["B", 0.8498, 0.5653, 0.4369], ["O", 0.3425, 0.3379, 0.4039], ["O", 0.4365, 0.1445, 0.9471], ["O", 0.3115, 0.6932, 0.7404], ["O", 0.8776, 0.7164, 0.7678], ["B", 0.4219, 0.0475, 0.9241], ["O", 0.871, 0.3712, 0.99], ["O", 0.5152, 0.2263, 0.5181], ["O", 0.7481, 0.1431, 0.6396], ["O", 0.7841, 0.686, 0.7099], ["B", 0.478, 0.289, 0.861], ["B", 0.8554, 0.6467, 0.6113], ["O", 0.1962, 0.801, 0.5087], ["B", 0.2073, 0.6505, 0.8358], ["O", 0.9725, 0.8676, 0.8027], ["B", 0.5876, 0.8413, 0.541], ["B", 0.5634, 0.7011, 0.639], ["O", 0.7929, 0.2608, 0.4139], ["O", 0.1032, 0.7265, 0.8345]]}, "definitions": "The barrier for holes is the channel's valence edge less the insulator's, and that for electrons is the insulator's conduction edge less the channel's. By our own rule, the glass's valence edge passes over one filled level for every 20 anions, which in oxides usually puts it 0.2 to 0.7 eV under the highest, and with nitrogen can put it further. Its conduction edge passes over up to as many empty levels that are spread over fewer than ten atoms.", "run_times": ["r²SCAN and HSE06 on the channel's crystal in our DFT code (8 atoms): 26 s on 16 vCPUs (Intel Xeon).", "melt, quench and vibrations of the glass with PET-MAD, 6 runs (130 atoms): 3,396 to 3,554 s each on 4 vCPUs (AMD EPYC).", "r²SCAN relaxation of the glass in our DFT code, 6 runs (130 atoms): 286 to 789 s each on 16 vCPUs (AMD EPYC).", "levels of the glass in our DFT code, once with HSE06 and twice with dielectric-dependent PBE0, 6 runs (130 atoms): 367 to 779 s each on 16 vCPUs (AMD EPYC, Intel Xeon).", "melt and quench of the insulator on the channel with PET-MAD, 10 runs (251 atoms): 706 to 3,174 s each on 16 vCPUs (AMD EPYC, Intel Xeon).", "r²SCAN relaxation of the stack in our DFT code, 10 runs (251 atoms): 131 to 275 s each on 16 vCPUs (AMD EPYC, Intel Xeon)."]}